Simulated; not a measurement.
{"formula": "Rb3HoSc2Te6", "space_group": "C2/m", "property": "refractive index and optical absorption", "method": {"name": "r²SCAN+rVV10 by independent particles, moved to HSE06's gap, without excitons, local fields, phonons or spin–orbit coupling", "program": "our DFT code", "known_error": "We have no test with 4f electrons held in the core, and in our tests on 54 other crystals with direct gaps over 1.2 eV, it missed the refractive index measured below the gap by 3% on average."}, "notes": ["If p, d or f levels of Te form a band edge, spin–orbit coupling mixes them, which can shrink the spread between polarisations. The 4f electrons of Ho are held in the core, so every transition from or to them is missing, and the real crystal can absorb light below these onsets.", "Spin–orbit coupling, which is left out, may lower the onsets.", "The onsets share the error of HSE06's gap. In our tests on six semiconductors with 4f electrons in the core, HSE06's gap was narrower than the measured one, mostly an edge of absorption, by 0.35 eV on average and by up to 0.6.", "The remaining notes are on the crystal's structure and ground state.", "Ho is calculated as trivalent, with its 4f electrons held in the core, so their moment and levels are left out. Its PAW file is pslibrary's, regenerated with an added f projector that was set by agreement with VASP.", "The ground state leaves out spin–orbit coupling, which may narrow its gap.", "The gap in r²SCAN+rVV10 is typically 20 to 30% too narrow, by our tests."], "values": {"refractive_index_at_long_wavelengths": 2.55, "electronic_permittivity": 6.51, "refractive_index_at_589_nm": 2.94, "refractive_index_at_589_nm_by_polarisation": {"perpendicular to the ab plane": 2.65, "along b": 3.08, "along a": 3.08}, "birefringence_at_long_wavelengths": 0.198, "birefringence_at_589_nm": 0.429, "abbe_number": null, "onset_of_direct_absorption_at_1_per_μm_eV": 2.41, "onset_above_band_gap_eV": 0.71, "onset_of_direct_absorption_at_10_per_μm_eV": 2.53, "direct_absorption_at_589_nm_per_μm": 0, "efficiency_of_an_ideal_solar_cell_0.5_μm_thick_by_direct_absorption_percent": 9.2}, "structure": {"cell": {"a": 7.545, "b": 13.066, "c": 8.773, "beta": 106.67}, "sites": [["Rb", "2a", 0, 0, 0], ["Rb", "4g", 0, 0.3368, 0], ["Ho", "2d", 0, 0.5, 0.5], ["Sc", "4h", 0, 0.1671, 0.5], ["Te", "4i", 0.2213, 0, 0.6935], ["Te", "8j", 0.2366, 0.3284, 0.695]], "relaxed_in": "r²SCAN+rVV10", "starting_structure": "a calculated one from the Alexandria database"}, "ground_state": {"method": "r²SCAN+rVV10", "program": "our DFT code", "energy_above_hull_meV_per_atom": 4, "magnetic_order_without_4f_moments": "none"}, "notes_on_the_results": {"notes": ["Every transition is moved up by 0.59 eV, which makes the least direct gap 2.41 eV, as in HSE06. The band gap in HSE06 is 1.70 eV, and without phonons nothing is absorbed between the two.", "The transition across r²SCAN+rVV10's least direct gap, at Γ, is allowed: its Kane energy 2|p|²/m is 2.02 eV, as a mean over polarisations. Several states lie at each end, and the Kane energy is summed over those at one end.", "Some polarisation reaches 1 per μm at 2.41 eV, and at 2.74 eV all of them do, a spread of 0.33 eV. The first polarisation lies along a and the last perpendicular to the ab plane, 89° apart.", "Up to 9 eV, the mean ε₂, smoothed by 0.1 eV, has peaks of 8.2 at 3.1 eV, 7.9 at 4.5 eV, 6.3 at 5.7 eV and 7.2 at 6.7 eV.", "The mean index rises by 0.6329 from 656 to 486 nm, for an Abbe number of 3.1, which doesn't count, since the crystal absorbs at or near those wavelengths.", "Sunlight (AM1.5G) offers 22.4 mA/cm² above the band gap of 1.70 eV, of which a film 500 nm thick on a mirror, with no reflection at its front, absorbs 7.3 by direct transitions. With only the radiative loss of a perfect absorber with that gap, a film's efficiency would be 9.2%. With so indirect a gap a real film also absorbs with a phonon's help, as silicon does, and could be far more efficient."]}, "run_times": {"this_property": ["Our DFT code, HSE06 single point with band energies (12 atoms, 36 k-points, bands at 5 k-points): 93 s on 32 vCPUs (AMD EPYC).", "Our DFT code, r²SCAN+rVV10 single point with independent-particle optics (12 atoms, 45 k-points, 164 bands, k·p interpolation between the k-points): 3.5 min on 4 vCPUs (Intel Xeon).", "Our DFT code, r²SCAN+rVV10 single point with independent-particle optics (12 atoms, 45 k-points, 1 k-point for the optics, 40 empty bands): 93 s on 4 vCPUs (Intel Xeon).", "Together these used 70 vCPU-minutes."]}}